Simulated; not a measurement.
{"subject": "Segregation of Ti to the coincidence interface of Cu(111) with Ta-terminated WC-type TaN(0001)", "series": ["Guests at the coincidence interface of Cu(111) with Ta-terminated WC-type TaN(0001), in which the guest changes", "Ti at the interfaces of Cu (fcc), in which the other material or the faces that meet changes"], "method": "Plane-wave PAW r²SCAN, at a cutoff of 510 eV, with no spin–orbit coupling, zero-point energy or entropy. The periodic cell has 147 sites and one guest for every 0.66 nm² of the interface, 8.8 Å from its images. Its size is fixed, and its second interface, whose atoms are held, is 14.7 Å away across the Cu. The learned potential PET-MAD proposed forms at the interface from 19 starts. r²SCAN relaxed 6 of those forms, mostly the likeliest to be lowest. The perfect crystal, in a cell of 108 sites, was searched likewise. The starts had the guest both on sites and in holes, and an atom that it replaces goes to the perfect crystal. A guest beside a vacancy wasn't tried, and a large one may lie lower there. Nor was it tried on the sites of the TaN or inside that, where it may lie lower. Relaxations ran to 0.015 eV/Å, looser than the program's default, on 6 k-points with a Gaussian smearing of 0.25 eV. Each energy is a single point on 33 k-points, at a smearing of 0.15 eV, with a search for lower electronic states, extrapolated to no smearing. In those the program solves a few k-points and interpolates to the rest, which isn't its default, and the search's trials take a coarser mesh. The other cells' meshes are about as dense. The other methods are such single points on r²SCAN's lowest structures, scaled to their own volume of Cu: PBEsol (480 eV, lengths × 0.9964) and RPBE (480 eV, lengths × 1.0269). Neighbours are an element's atoms up to 1.25 times as far as its nearest. A Bader charge is left out where the program warned that the basins are ill-defined. A segregation energy is a form's energy less that of the guest's lowest form in the perfect crystal, so a negative one means that the interface binds it. Whether the guest would dissolve or precipitate isn't tested.", "known_errors": "In our tests on 6 cases at interfaces, twice the area moved the lowest segregation energy by 0.04 eV on average (8% of the mean size, and at most 0.11 eV), and the change in the work of separation by 0.07 eV on average (8% of the mean size, and at most 0.18 eV). Harder searches on other potentials found a form over 0.05 eV lower, in the bulk or at the interface, in none of 20 random cases, and on the faces in 4 of 20. None of those tests had a compound wire or SiO2. ", "lab_check": "Too few measurements could be compared to pass or fail our segregation energies at interfaces. Against the only one, a loosely measured enthalpy at Al's interface with Al₂O₃, r²SCAN bound the guest too weakly, by 57% of the measured size.", "clean_interface": {"method": "r²SCAN", "surface_cells_of_wire_and_partner": [4, 3], "angle_between_their_shortest_lattice_vectors_deg": 30.0, "wire_strain_percent": 0, "partner_principal_strains_percent": [-0.6, -0.6], "wire_thickness_A": 14.7, "partner_thickness_A": 11.0, "wire_atoms_in_a_full_layer": 12, "wire_atoms_added_at_the_interface": 0, "wires_outer_layers": [{"atoms": 12, "spacing_from_the_partners_first_layer_A": 2.31}], "pairs_across_the_interface": {"Cu-N": {"shortest_A": 3.84}, "Cu-Ta": {"shortest_A": 2.54, "within_3.62_A": {"pairs_per_nm2": 54.2, "mean_A": 2.9}}}, "work_of_separation_J_m2": 3.86, "work_of_parting_one_layer_within_the_wire_J_m2": 3.1, "found_by": "learned potentials' searches over translations and the number of the wire's atoms, with the lowest forms relaxed in r²SCAN. The orientation and termination were chosen, and the interface was kept sharp."}, "in_the_perfect_crystal": [{"form": "in place of Cu", "r²SCAN": {"site_without_the_guest": {"neighbours": "12 Cu at a mean 2.53 Å", "Voronoi_volume_A3": 11.4}, "guest_to_neighbours_A": {"Cu": [2.57, 2.57, 2.57, 2.57, 2.57, 2.57, 2.57, 2.57, 2.57, 2.57, 2.57, 2.57]}, "guest_Voronoi_volume_A3": 12.0, "largest_move_of_the_host_A": 0.04, "guest_Bader_charge_e": 1.39, "guest_Hirshfeld_moment_muB": 0.0}, "PBEsol": {"guest_Hirshfeld_moment_muB": 0.0}, "RPBE": {"guest_Hirshfeld_moment_muB": 0.0}}], "at_the_interface": [{"form": "in place of Cu, 1.2 Å from the plane (the roomiest site)", "such_places_per_nm2": 13.55, "r²SCAN": {"site_without_the_guest": {"neighbours": "9 Cu at a mean 2.54 Å and 3 Ta at a mean 2.93 Å", "Voronoi_volume_A3": 12.6}, "guest_to_neighbours_A": {"Cu": [2.44, 2.53, 2.59, 2.6, 2.6, 2.6, 2.61, 2.62, 2.66], "Ta": [2.59, 3.19, 3.22]}, "guest_Voronoi_volume_A3": 13.3, "largest_move_of_the_host_A": 0.18, "guest_Bader_charge_e": 1.24, "guest_Hirshfeld_moment_muB": 0.45, "segregation_energy_eV": -0.35}, "PBEsol": {"guest_Hirshfeld_moment_muB": 0.0}, "RPBE": {"guest_Hirshfeld_moment_muB": 0.0}}, {"form": "in place of Cu, 3.2 Å from the plane (the tightest site)", "such_places_per_nm2": 4.52, "r²SCAN": {"site_without_the_guest": {"neighbours": "12 Cu at a mean 2.53 Å", "Voronoi_volume_A3": 11.5}, "guest_to_neighbours_A": {"Cu": [2.53, 2.53, 2.53, 2.58, 2.58, 2.58, 2.59, 2.59, 2.59, 2.6, 2.6, 2.6]}, "guest_Voronoi_volume_A3": 12.0, "largest_move_of_the_host_A": 0.06, "guest_Bader_charge_e": 1.38, "guest_Hirshfeld_moment_muB": 0.0, "segregation_energy_eV": -0.16}}, {"form": "in place of Cu, 3.2 Å from the plane", "such_places_per_nm2": 13.55, "r²SCAN": {"site_without_the_guest": {"neighbours": "12 Cu at a mean 2.53 Å", "Voronoi_volume_A3": 11.5}, "guest_to_neighbours_A": {"Cu": [2.53, 2.54, 2.56, 2.56, 2.57, 2.57, 2.57, 2.59, 2.59, 2.6, 2.61, 2.62]}, "guest_Voronoi_volume_A3": 12.1, "largest_move_of_the_host_A": 0.18, "guest_Bader_charge_e": 1.39, "guest_Hirshfeld_moment_muB": 0.0, "segregation_energy_eV": -0.01}}, {"form": "in place of Cu, 1.1 Å from the plane", "such_places_per_nm2": 4.52, "r²SCAN": {"site_without_the_guest": {"neighbours": "9 Cu at a mean 2.54 Å and 3 Ta at a mean 2.82 Å", "Voronoi_volume_A3": 12.3}, "guest_to_neighbours_A": {"Cu": [2.43, 2.43, 2.43, 2.6, 2.6, 2.6, 2.7, 2.7, 2.7], "Ta": [2.89, 2.89, 2.9]}, "guest_Voronoi_volume_A3": 13.0, "largest_move_of_the_host_A": 0.1, "guest_Bader_charge_e": 1.25, "guest_Hirshfeld_moment_muB": 0.41, "segregation_energy_eV": 0.02}}, {"form": "near a site of Cu, whose atom it has pushed into a hole, 1.2 Å from the plane", "such_places_per_nm2": 13.55, "r²SCAN": {"site_without_the_guest": {"neighbours": "9 Cu at a mean 2.54 Å and 3 Ta at a mean 2.93 Å", "Voronoi_volume_A3": 12.6}, "guest_off_that_site_A": 0.88, "guest_to_neighbours_A": {"Cu": [2.35, 2.39, 2.42, 2.46, 2.47, 2.58, 2.67, 2.73, 2.89], "Ta": [2.76, 2.91, 3.45]}, "guest_Voronoi_volume_A3": 12.7, "largest_move_of_the_host_but_for_the_pushed_atom_A": 0.87, "guest_Bader_charge_e": 1.29, "guest_Hirshfeld_moment_muB": 0.0, "segregation_energy_eV": 0.87}}, {"form": "interstitial, 1.2 Å from the plane", "such_places_per_nm2": 4.52, "r²SCAN": {"nearest_site_of_the_clean_cell_A": 1.46, "guest_to_neighbours_A": {"Cu": [2.36, 2.36, 2.36, 2.59, 2.6, 2.6, 2.6, 2.6, 2.61], "Ta": [2.92, 2.93, 2.93]}, "guest_Voronoi_volume_A3": 12.4, "largest_move_of_the_host_A": 0.93, "guest_Bader_charge_e": 1.29, "guest_Hirshfeld_moment_muB": 0.0, "segregation_energy_eV": 1.02}}], "lowest_form": {"segregation_energy_eV": {"r²SCAN": -0.35, "PBEsol": -0.25, "RPBE": -0.36}, "agreement": "The methods agree on the sign. In r²SCAN, PBEsol and RPBE the interface binds the guest. They span 0.11 eV, or 31% of the largest."}, "cohesion": {"method": "The cell is parted between its two materials by 13 Å of vacuum, with a dipole correction, and relaxed. The change in the work of separation is the guest's energy on the faces less that in its lowest form at the interface (Rice and Wang's measure), so a positive one strengthens it and a negative one embrittles it. This is ideal brittle parting, with no plasticity, and it matters only as far as the guest gathers there. r²SCAN relaxed 4 of the potential's forms on the faces. The two materials stay joined at the cell's second interface.", "lab_check": "This sort missed its lab check, of the sign of a guest's effect on adhesion. With the guest in the lowest form that counted on either face, r²SCAN (in some cases r²SCAN+rVV10) had the right sign in 12 of 13 cases where it lowers a measured adhesion, and in 6 of 11 where it raises one (3 of 11 before we found values on oxides' faces unsound, and stopped counting them). With the guest kept on the wire's face those were 9 of 13 and 9 of 11. Most of the measurements are loose, and a bare face can be far more reactive than a real one.", "doubts": ["Some of these results are doubtful; see the notes after them."], "with_the_guest_on_the_face_of_the_wire": {"form": "in place of Cu, 1.9 Å beneath the outermost plane of the face of Cu", "r²SCAN": {"site_without_the_guest": {"neighbours": "12 Cu at a mean 2.52 Å", "Voronoi_volume_A3": 11.3}, "guest_to_neighbours_A": {"Cu": [2.53, 2.53, 2.53, 2.56, 2.56, 2.56, 2.56, 2.56, 2.56, 2.64, 2.64, 2.64]}, "guest_Voronoi_volume_A3": 12.0, "largest_move_of_the_host_A": 0.15, "guest_Bader_charge_e": 1.4, "guest_Hirshfeld_moment_muB": 0.0, "change_in_work_function_eV": -0.02, "segregation_energy_eV": -0.05}, "PBEsol": {"guest_Hirshfeld_moment_muB": 0.0}, "RPBE": {"guest_Hirshfeld_moment_muB": 0.0}, "change_in_work_of_separation_eV_per_guest": {"r²SCAN": 0.3, "PBEsol": 0.2, "RPBE": 0.31}, "at_this_coverage": {"r²SCAN": {"J_m2": 0.07, "percent_of_the_clean_work": 1.9}}, "agreement": "The methods agree on the sign. In r²SCAN, PBEsol and RPBE it raises the work of this parting, which isn't the easiest. They span 0.11 eV, or 35% of the largest."}, "with_the_guest_on_the_face_of_the_other_material": {"form": "added, 2.1 Å beyond the outermost plane of the face of TaN", "r²SCAN": {"guest_to_neighbours_A": {"Ta": [2.72, 2.72, 2.72]}, "largest_move_of_the_host_A": 0.03, "guest_Hirshfeld_moment_muB": 1.76, "change_in_work_function_eV": -1.48, "segregation_energy_eV": -0.38}, "PBEsol": {"guest_Hirshfeld_moment_muB": 1.59}, "RPBE": {"guest_Hirshfeld_moment_muB": 1.65}, "change_in_work_of_separation_eV_per_guest": {"r²SCAN": -0.03, "PBEsol": 0.53}, "at_this_coverage": {"r²SCAN": {"J_m2": -0.01, "percent_of_the_clean_work": -0.2}}}, "notes_on_the_results": {"doubts": ["In r²SCAN, on the faces, the cell without the guest is magnetic, which may be an artefact.", "The clean Cu parts more easily within itself, so this isn't where the joint would break, and its own atoms may also gain by staying on the other face."]}}, "structure": {"about": "The lowest form at the interface, relaxed in r²SCAN, in Å, from the guest outwards. The interface is normal to z.", "cell": [[7.585, 4.379, 0.0], [-7.585, 4.379, 0.0], [0.0, 0.0, 25.724]], "atoms": "Ti 0.00 0.00 0.00; Cu 1.23 2.11 0.05; Cu 1.25 0.65 -2.10; Ta -0.50 -0.77 2.42; Cu -1.38 0.64 -2.10; Cu 2.59 -0.23 0.04; Cu -1.55 2.09 0.03; Cu 1.03 -2.39 0.03; Cu -2.59 -0.25 0.03; Cu -0.10 -1.56 -2.10; Cu -1.35 -2.29 0.08; Ta 2.03 0.73 2.35; Ta -0.45 2.17 2.35; Cu -0.10 2.77 -2.03; Cu 2.41 -1.59 -2.03; Cu -2.61 -1.59 -2.05; Ta 2.08 -2.18 2.34; Ta -3.00 0.74 2.35; N 0.37 0.72 3.83; Cu -0.02 4.10 0.06; Cu 3.57 2.06 0.02; Cu 2.44 2.85 -2.07; Cu 3.72 0.64 -2.06; Cu -0.07 1.37 -4.13; Ta -0.48 -3.65 2.35; Cu 1.19 -0.81 -4.14; Ta -2.99 -2.20 2.34; Cu -3.89 2.08 0.07; Cu -3.85 0.65 -2.07; Cu -1.35 -0.81 -4.14; N 0.38 -2.21 3.83; N -2.18 -0.73 3.84; N 2.89 -0.74 3.82; N -2.16 2.18 3.82; Cu 2.47 1.39 -4.15; Cu -5.06 0.02 -0.01; Cu 5.07 0.04 0.00; Cu -2.61 1.40 -4.15; Cu -0.07 -3.01 -4.15; Ta 4.57 -0.76 2.34; N 2.90 2.18 3.82; N 0.36 3.64 3.82; Ta -0.48 -0.74 5.26; Cu 4.93 -1.52 -2.06; Cu 1.18 3.56 -4.12; Cu 3.70 -0.81 -4.12; Cu -1.34 3.56 -4.11; Ta 2.05 0.72 5.25; Ta -0.48 2.18 5.24; Cu -3.86 -0.81 -4.12; Ta 2.05 -2.20 5.24; Ta -5.55 -0.76 2.34; N -4.69 0.72 3.81; Ta -3.01 0.72 5.24; Cu -0.07 -0.07 -6.19; Ta -0.48 -3.66 5.24; Ta -3.01 -2.20 5.24; Cu 4.99 1.37 -4.12; Cu 6.29 0.64 -2.06; Cu 1.19 2.12 -6.19; Cu 2.46 -0.06 -6.19; N 5.42 0.72 3.81; Cu -1.33 2.13 -6.19; Cu 1.19 -2.26 -6.19; Cu -2.60 -0.06 -6.19; Cu -1.34 -2.26 -6.19; Cu -5.14 1.37 -4.12; N 0.37 0.72 6.70; Cu -6.41 0.61 -2.06; Ta 4.58 -0.74 5.24; N 0.37 -2.21 6.69; N -2.17 -0.75 6.69; N 2.89 -0.74 6.69; N -2.16 2.17 6.69; Cu 3.73 2.13 -6.19; Cu -0.08 4.31 -6.19; Cu -3.87 2.12 -6.19; N 2.89 2.18 6.69; N 0.37 3.63 6.69; Ta -5.53 -0.74 5.24; Cu 4.98 -0.07 -6.18; Cu -5.13 -0.07 -6.18; Ta -0.48 -0.75 8.14; N -4.69 0.71 6.69; Cu 1.19 0.68 -8.25; Cu -1.33 0.68 -8.25; Cu -0.06 -1.52 -8.25; Ta 2.05 0.71 8.14; Ta -0.48 2.17 8.14; N 5.42 0.71 6.69; Ta 2.05 -2.21 8.14; Ta -3.01 0.71 8.14; Cu -0.06 2.87 -8.25; Cu 2.46 -1.50 -8.25; Cu -2.59 -1.50 -8.25; Ta -0.48 -3.67 8.14; Ta -3.01 -2.21 8.14; Cu 2.46 2.86 -8.25; Cu 3.72 0.68 -8.25; Cu -2.59 2.86 -8.24; Cu -3.87 0.68 -8.25; Ta 4.58 -0.75 8.14; N 0.36 0.71 9.56; N 0.37 -2.21 9.56; N -2.17 -0.74 9.56; Ta -5.53 -0.75 8.14; N 2.89 -0.75 9.56; N -2.16 2.17 9.56; N 2.90 2.17 9.56; N 0.36 3.63 9.56; Cu 6.24 0.68 -8.24; Cu -0.08 1.46 -10.31; Cu 1.20 -0.77 -10.32; Cu -1.29 -0.77 -10.31; Cu -6.39 0.68 -8.25; N -4.70 0.70 9.56; Cu 2.44 1.39 -10.31; Cu -2.62 1.39 -10.31; Cu -0.09 -2.99 -10.31; Cu 2.45 -2.92 -10.30; Cu 1.24 3.61 -10.31; Cu 3.77 -0.78 -10.31; Cu -1.33 3.61 -10.31; N 5.42 0.70 9.56; Cu -3.86 -0.77 -10.31; Ta -0.49 -0.77 11.03; Ta 2.04 0.73 11.03; Ta -0.45 2.17 11.03; Ta 2.07 -2.21 11.03; Ta -3.02 0.73 11.03; Cu 4.98 1.46 -10.31; Ta -0.49 -3.65 11.03; Ta -2.98 -2.21 11.03; Ta 4.57 -0.77 11.03; Ta -5.55 -0.77 11.03; Cu 0.03 0.13 -12.38; Cu 1.03 -2.21 -12.38; Cu -2.50 -0.17 -12.38; Cu 2.55 -0.17 -12.38; Cu -1.50 2.17 -12.38; Cu 1.21 2.17 -12.42; Cu -1.32 -2.21 -12.42; Cu 3.56 2.17 -12.38; Cu 0.03 4.21 -12.38; Cu 3.73 -2.21 -12.42; Cu -5.03 0.13 -12.38; Cu 5.09 0.13 -12.38"}, "run_times": ["relaxations with the learned potential PET-MAD, which propose the guest's sites, 3 runs (108 to 147 atoms): 96 to 339 s each on 16 vCPUs (AMD EPYC).", "r²SCAN relaxation, 3 runs (108 to 109 atoms): 95 to 318 s each on 8 vCPUs (AMD EPYC).", "r²SCAN relaxation, in which at least one calculation stopped for want of memory, 5 runs: 324 to 1,989 s each on 8 vCPUs (AMD EPYC, Intel Xeon).", "r²SCAN relaxation, 5 runs (108 to 147 atoms): 14 to 50 s each on one H200.", "r²SCAN single point, with a search for lower electronic states, in the DFT code, 11 runs (108 to 148 atoms): 36 to 220 s each on one H200.", "r²SCAN single point, with a search for lower electronic states, in the DFT code (108 atoms): 718 s on 16 vCPUs (AMD EPYC).", "PBEsol stresses of the perfect crystal, for its lattice, in the DFT code (1 atoms): 4 s on 16 vCPUs (AMD EPYC).", "PBEsol single point, with a search for lower electronic states, in the DFT code, 2 runs (108 to 147 atoms): 439 to 542 s each on 16 vCPUs (AMD EPYC).", "PBEsol single point, with a search for lower electronic states, in the DFT code, 5 runs (108 to 147 atoms): 22 to 88 s each on one H200.", "RPBE stresses of the perfect crystal, for its lattice, in the DFT code (1 atoms): 5 s on 16 vCPUs (AMD EPYC).", "RPBE single point, with a search for lower electronic states, in the DFT code, 2 runs (108 to 147 atoms): 525 to 888 s each on 16 vCPUs (AMD EPYC).", "RPBE single point, with a search for lower electronic states, in the DFT code (108 atoms): 30 s on one H100.", "r²SCAN relaxation, 11 runs (147 to 148 atoms): 336 to 1,744 s each on 16 vCPUs (AMD EPYC, Intel Xeon).", "RPBE single point, with a search for lower electronic states, in the DFT code, 4 runs (147 atoms): 56 to 85 s each on one H200.", "r²SCAN relaxation, in which at least one calculation stopped for want of memory: 1,805 s on 16 vCPUs (Intel Xeon).", "r²SCAN relaxation (148 atoms): 2,486 s on 32 vCPUs (Intel Xeon).", "r²SCAN single point, with a search for lower electronic states, in the DFT code, in which at least one calculation stopped for want of memory (147 atoms): 4,611 s on 16 vCPUs (AMD EPYC).", "r²SCAN single point, with a search for lower electronic states, in the DFT code (148 atoms): 3,029 s on 32 vCPUs (Intel Xeon).", "PBEsol single point, with a search for lower electronic states, in the DFT code (148 atoms): 47 s on one H100.", "RPBE single point, with a search for lower electronic states, in the DFT code (148 atoms): 1,987 s on 32 vCPUs (AMD EPYC 9755)."]}